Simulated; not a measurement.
{"formula": "YSc5N6", "space_group": "C2/m", "property": "surface energy and band edges", "of": {"face": "(1 1 1)", "termination": "Sc2N2, with YScN2 at 1.01 Å beneath it as cut"}, "method": {"name": "r²SCAN on a slab, with HSE06 for the band edges that are marked so", "program": "dft", "known_error": "In our tests on ten faces, ionisation energies were on average 0.4 eV off in HSE06 and 0.8 in r²SCAN, and up to 1.1 and 1.7 too low (MgO), and seven faces' affinities 0.3 and 0.4 eV off on average, and up to 0.9 and 1.2; the surface energy is untested."}, "notes": ["The cut breaks 21.4 Sc–N (2.21 to 2.31 Å) and 4.3 Y–N (2.35 Å) bonds per nm², for the two new faces together.", "The slab is bare and stoichiometric. A learned potential (PET-OMat) chose its cut and starting positions, from which r²SCAN relaxed it, with its middle held. A reconstruction may have been missed."], "caution": "The crystal's structure or ground state is in some doubt; see the notes after the results.", "structure": {"cell": {"a": 5.6, "b": 9.701, "c": 5.595, "beta": 109.46}, "sites": [["Y", "2a", 0, 0, 0], ["Sc", "2d", 0, 0.5, 0.5], ["Sc", "4g", 0, 0.3337, 0], ["Sc", "4h", 0, 0.1689, 0.5], ["N", "4i", 0.2582, 0, 0.7446], ["N", "8j", 0.2434, 0.3284, 0.7453]], "relaxed_in": "r²SCAN", "starting_structure": "a calculated one from the Alexandria database", "slab": {"atoms": 72, "thickness_A": 18.4, "surface_cell": {"a": 5.6, "b": 8.55, "gamma": 102.6}}}, "values": {"surface_energy_J_per_m2": 2.01, "ionisation_energy_eV": 3.56, "electron_affinity_eV": 3.18, "ionisation_energy_hse06_eV": 3.9, "electron_affinity_hse06_eV": 2.95, "gap_at_face_eV": 0.38, "tensile_surface_stress_averaged_over_directions_N_per_m": 0.6, "outer_atoms_move_out_from_slab_middle_A": {"N": -0.11, "Sc": -0.17}}, "ground_state": {"method": "r²SCAN", "program": "dft", "energy_above_hull_meV_per_atom": 39, "magnetic_order": "none"}, "notes_on_the_results": {"notes": ["Another cut of this face gives 1.92 J/m², as the mean of its two sides.", "The remaining notes are on the crystal's structure and ground state.", "In r²SCAN, a gap as narrow as this crystal's is often half the real one, or less."]}, "run_times": {"this_property": ["The learned potential PET-OMat, first guess at the structure, which DFT may not use (12 atoms): 10 s on 4 vCPUs (AMD EPYC).", "The learned potential PET-OMat, screening and relaxations of candidate slabs, 3 runs (at most 128 atoms): from 37 s (1 face) to 3.5 min (17 faces) on 16 vCPUs, summing to 4.8 min.", "r²SCAN relaxation in a fixed cell (60 atoms, 12 k-points, cell with vacuum, 5 steps): 22 s on 16 vCPUs (AMD EPYC).", "r²SCAN single point, 3 runs: from 17 s (12 atoms, 225 k-points) to 55 s (60 atoms, 16 k-points, cell with vacuum) on 4 vCPUs, summing to 1.9 min.", "r²SCAN relaxation in a fixed cell, 7 runs (12 k-points, cell with vacuum): from 23 s (48 atoms, 5 steps) to 56 s (96 atoms, 4 steps) on 16 vCPUs (AMD EPYC), summing to 4.8 min.", "r²SCAN single point, 12 runs (cell with vacuum): from 9 s (48 atoms, 6 k-points) to 61 s (72 atoms, 20 k-points) on 16 vCPUs (AMD EPYC), summing to 6.4 min.", "r²SCAN single point (12 atoms, 220 k-points): 22 s on 4 vCPUs (AMD EPYC).", "r²SCAN single point with band energies, 4 runs (cell with vacuum): from 64 s (96 atoms, 15 k-points, bands at 14 k-points) to 96 s (96 atoms, 16 k-points, bands at 17 k-points) on 16 vCPUs (AMD EPYC), summing to 5.3 min.", "r²SCAN single point with band energies, 2 runs (12 atoms, bands at 1 k-point): 11 s (5×5×5 k-mesh) and 11 s (135 k-points) on 4 vCPUs (AMD EPYC).", "HSE06 single point with band energies (12 atoms, 5×5×5 k-mesh, bands at 2 k-points): 19 s on 16 vCPUs (AMD EPYC).", "HSE06 single point, 4 runs (6 k-points, cell with vacuum): from 75 s (48 atoms) to 2.1 min (60 atoms) on 16 vCPUs (AMD EPYC), summing to 6.7 min.", "Together these used 7.8 vCPU-hours.", "These runs were for 4 cuts of its faces together."]}}